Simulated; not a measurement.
{"title": "Dissociative adsorption, on bare TiN(100): WF₆ dissociates at its bond to F", "sort": "dissociative adsorption", "process": "Steps of this sort occur in chemical vapour and atomic layer deposition. These molecules and this surface are one of many combinations that were calculated for comparison, and need not be a working process.", "equation": "WF₆ → WF₅* + F*", "notation": "A star marks what is bound to the surface.", "surface": "bare TiN(100)", "molecules": ["WF₆, tungsten hexafluoride"], "series": [{"series": "on several surfaces: WF₆ dissociates at its bond to F", "what_changes": "the surface", "here": "bare TiN(100)"}, {"series": "on bare TiN(100): MF₆ dissociates at its bond to F", "what_changes": "the central atom M", "here": "W"}, {"series": "on bare TiN(100): WL₆ dissociates at its bond to L", "what_changes": "the ligand L", "here": "F"}, {"series": "on bare TiN(100): WF₆ loses one F after another, the first as it arrives from the gas", "what_changes": "the number of ligands already lost", "here": 0}], "method": {"slab": "The slab was cut from the bulk crystal, with 4 atomic layers. The lowest 2 are held at the bulk's places. The cell has r²SCAN+rVV10's own lattice constants. For this record DFT relaxed all but the 52 held atoms of the slab's 104 (Ti₅₂N₅₂), in a periodic cell of 10.77 by 10.77 Å at 90° (1.16 nm²) that is 22.5 Å high.", "dft": "Plane-wave PAW DFT in our DFT code, with a cutoff of 570 eV (around which the plane waves fade out), a 3×3 mesh of k-points centred on Γ, Gaussian smearing of 0.2 eV and a dipole correction. Each gas is one molecule in a box, at the same cutoff. Structures were converged on r²SCAN+rVV10's own forces, to 0.03 eV/Å unless a doubt says otherwise, by our optimiser, in which a learned potential only chooses the next point. Each energy is then a single point with a search for lower electronic states, magnetic ones included. The values in rev-vdW-DF2 and RPBE are such single points on r²SCAN+rVV10's structures, and not those methods' own minima or saddles. RPBE has no dispersion term, so can put a state that dispersion binds, as it does a large adsorbed molecule, far too high. The values on a finer k-mesh are single points on the same structures.", "search": "Paths were searched with the potential PET-MAD (PET-MAD-S 1.6, learned from r²SCAN without spin), with D3(BJ) added. From 8 choices of reacting atoms it relaxed 224 poses with the bonds half made, tried to climb from 34 of them to saddles, and drove the bonds from 20 other starts, and found 37 paths, repeats included. The choices were of these sorts: with the molecule's W brought to an N atom bonded to five Ti, and its F to a Ti atom bonded to five N; over one Ti atom; with the molecule's W brought to a Ti atom bonded to five N, and its F to a Ti atom bonded to five N; with only the ligand brought to a Ti atom bonded to five N. A second learned potential made 177 further searches for saddles and relaxed 200 poses of the adsorbed gas. The path that is given began as the second potential's proposal. 8 of the lowest paths were then tried in DFT. The record gives one that runs downhill from the gas if there is one, and otherwise the lowest, preferring those without side reactions. Each saddle has a negative curvature in DFT, and was followed down on both sides. A lower path, or another reaction altogether, may exist. Any barrier between the gas and the path's start wasn't searched for in DFT.", "zero_point_terms": "They are harmonic, from the vibrations of 17 atoms at and around the reacting bonds, with all the others held. Each is for r²SCAN+rVV10's own states, and needn't suit a method whose value is between others.", "warnings": "The optimiser's points go through the program's interface for dynamics, which can warn of a trajectory's energy whenever the search jumps to an unrelated structure. A real change of electronic state at a given structure shows against its single point, and is then listed as a doubt."}, "known_errors": ["This sort of step missed our check against measurements. Against 10 barriers from the gas to the dissociation of H₂, CH₄ and NH₃ on elemental metals, derived from experiments, r²SCAN+rVV10 was off by 0.34 eV on average (55% of their mean size), and too low in 9. Of 24 differences over 0.3 eV between those cases, r²SCAN+rVV10 had the right sign in 24, and was off by 0.26 eV (35%) on average. Most of the references are for a rigid face, where ours relaxes. That of H₂ on Ru is on the way in from the gas, where ours is a later saddle. No precursor was checked.", "In 97 random steps of this kind, searched with one potential, a second search with twice the tries found a path more than 0.1 eV lower, or one with no barrier, in 16, where barriers averaged 0.9 eV. Three slower ones hadn't ended, and neither search can find a mechanism that wasn't among its routes.", "On our structures, mostly of non-metals, VASP's single points repeated 133 of r²SCAN+rVV10's barriers to 0.008 eV on average (1% of their mean size), and 159 reaction energies to 0.012 eV (1%). A finer k-mesh moved such values by under 0.01 eV on average (under 1%), and by 0.17 eV at most.", "Reactions weren't tested so.", "Energies are electronic ones, extrapolated to no smearing, with no zero-point, thermal or entropy terms and no spin–orbit coupling. They hold for this slab and coverage, and the slab's size wasn't varied for this case."], "doubts": ["Some of these results are doubtful; see the notes after them."], "reacting_bonds": {"site_and_mechanism": "with the molecule's W brought to an N atom bonded to five Ti, and its F to a Ti atom bonded to five N", "bonds_to_break": ["W105–F107"], "pairs_that_the_search_drew_together": ["W105–N100", "F107–Ti90"]}, "outcome": "One saddle was found on the path.", "values": [{"quantity": "barrier", "definition": "The energy of the saddle less that of the path's start.", "eV": {"r²SCAN+rVV10": 0.54, "rev-vdW-DF2": 0.58, "RPBE": 0.47, "r²SCAN+rVV10 on a finer k-mesh": 0.54}, "agreement": "The slab's 2 methods with dispersion span 0.04 eV, or 7% of r²SCAN+rVV10's value.", "zero_point_term_to_add_eV": {"r²SCAN+rVV10": -0.02}}, {"quantity": "saddle's energy from the gas", "definition": "The energy of the saddle less that of the reactants apart. It's negative where the saddle lies below the gas's level.", "eV": {"r²SCAN+rVV10": -3.12, "rev-vdW-DF2": -2.36, "RPBE": -0.86, "r²SCAN+rVV10 on a finer k-mesh": -3.1}, "agreement": "The slab's 2 methods with dispersion agree on the sign, and span 0.76 eV, or 24% of r²SCAN+rVV10's value. RPBE, without dispersion, has the same sign as r²SCAN+rVV10.", "zero_point_term_to_add_eV": {"r²SCAN+rVV10": 0.0}}, {"quantity": "reverse barrier", "definition": "The energy of the saddle less that of the path's end.", "eV": {"r²SCAN+rVV10": 1.87, "rev-vdW-DF2": 1.72, "RPBE": 1.83, "r²SCAN+rVV10 on a finer k-mesh": 1.86}, "agreement": "The slab's 2 methods with dispersion span 0.15 eV, or 8% of r²SCAN+rVV10's value.", "zero_point_term_to_add_eV": {"r²SCAN+rVV10": 0.01}}, {"quantity": "adsorption energy", "definition": "The energy of the path's start less that of the reactants apart. It's negative where the gas binds, before it reacts. Only places near the reacting sites were searched.", "eV": {"r²SCAN+rVV10": -3.66, "rev-vdW-DF2": -2.94, "RPBE": -1.33, "r²SCAN+rVV10 on a finer k-mesh": -3.64}, "agreement": "The slab's 2 methods with dispersion agree on the sign, and span 0.72 eV, or 20% of r²SCAN+rVV10's value. RPBE, without dispersion, has the same sign as r²SCAN+rVV10.", "zero_point_term_to_add_eV": {"r²SCAN+rVV10": 0.02}}, {"quantity": "reaction energy", "definition": "The energy of the path's end less that of the reactants apart. It's negative where the step releases energy. The product is the minimum in which this path ends, and may not be the lowest.", "eV": {"r²SCAN+rVV10": -4.99, "rev-vdW-DF2": -4.08, "RPBE": -2.7, "r²SCAN+rVV10 on a finer k-mesh": -4.97}, "agreement": "The slab's 2 methods with dispersion agree on the sign, and span 0.91 eV, or 18% of r²SCAN+rVV10's value. RPBE, without dispersion, has the same sign as r²SCAN+rVV10.", "zero_point_term_to_add_eV": {"r²SCAN+rVV10": -0.01}}], "rate_constants": {"about": "log₁₀ of rates in s⁻¹ over one saddle at one site, by harmonic transition-state theory. Each takes its method's energies, and r²SCAN+rVV10's quantum vibrations of the atoms that the zero-point terms cover, with those under 50 cm⁻¹ raised to that. The spread is that of the methods with dispersion. It isn't the whole error, since tunnelling, other paths, anharmonic motion and the other atoms' entropy are left out. None is given where a barrier is too low for the theory, or from a molecule that the method binds by under 3kT. They haven't been checked against measurements, and aren't rates of growth or etching.", "tables": [{"of": "From the path's start over the saddle. The molecule can desorb instead, so this doesn't rank gases by how readily they react.", "rates": [{"celsius": 100, "log10_per_second": {"r²SCAN+rVV10": 5.8, "rev-vdW-DF2": 5.3, "RPBE": 6.8}, "spread_in_decades": 0.5}, {"celsius": 200, "log10_per_second": {"r²SCAN+rVV10": 7.3, "rev-vdW-DF2": 6.9, "RPBE": 8.1}, "spread_in_decades": 0.4}, {"celsius": 300, "log10_per_second": {"r²SCAN+rVV10": 8.3, "rev-vdW-DF2": 8.0, "RPBE": 9.0}, "spread_in_decades": 0.3}, {"celsius": 400, "log10_per_second": {"r²SCAN+rVV10": 9.0, "rev-vdW-DF2": 8.7, "RPBE": 9.6}, "spread_in_decades": 0.3}]}, {"of": "Backwards from the path's end over the saddle.", "rates": [{"celsius": 100, "log10_per_second": {"r²SCAN+rVV10": -13.3, "rev-vdW-DF2": -11.3, "RPBE": -12.7}, "spread_in_decades": 2.0}, {"celsius": 200, "log10_per_second": {"r²SCAN+rVV10": -7.9, "rev-vdW-DF2": -6.4, "RPBE": -7.5}, "spread_in_decades": 1.5}, {"celsius": 300, "log10_per_second": {"r²SCAN+rVV10": -4.4, "rev-vdW-DF2": -3.2, "RPBE": -4.1}, "spread_in_decades": 1.2}, {"celsius": 400, "log10_per_second": {"r²SCAN+rVV10": -2.0, "rev-vdW-DF2": -0.9, "RPBE": -1.7}, "spread_in_decades": 1.1}]}]}, "notes": ["A separate search over sites and conformers found no product of this equation alone that lies more than 0.05 eV below this path's.", "rev-vdW-DF2's values are less sure, since the program warned of the path's start, the saddle and the path's end (density in vacuum).", "RPBE's values are less sure, since the program warned of the path's start, the saddle and the path's end (density in vacuum).", "r²SCAN+rVV10 on a finer k-mesh's values are less sure, since the program warned of the path's start, the saddle and the path's end (density in vacuum)."], "states": {"about": "All of these are r²SCAN+rVV10's, unless a key names another method. An atom's number is its place in the cell, and a bonded neighbour is any atom within about 1.3 times the sum of the covalent radii, which at a saddle can be a mere contact. Energies count from the surface before the step, with any arriving gas far away. An imaginary wavenumber is from DFT's curvature along a direction that the optimiser's model gave, so its size is a lower limit. Atoms' moments are Hirshfeld's. Where a molecule has no bound empty level, its LUMO is a state of its box. A d band's centre is taken from 10 eV below the Fermi level to 5 eV above. The dipole is the whole cell's, and is positive where its positive end is on top.", "in_order": [{"state": "the surface before the step", "is": "a minimum", "bonded_neighbours_Å": {"Ti90": "N77 2.00, N99 2.12, N100 2.12, N98 2.12, N103 2.12", "N100": "Ti87 2.12, Ti88 2.12, Ti91 2.12, Ti90 2.12, Ti65 2.16"}, "bader_charges_e": {"Ti90": 1.84, "N100": -1.78}, "work_function_eV": 2.79, "d_band_centres_from_the_fermi_level_eV": {"Ti90": 0.6}, "dipole_e_Å": -0.14}, {"state": "the arriving gas", "is": "a molecule of WF₆", "lengths_Å": {"W105–F107": 1.84}, "bonded_neighbours_Å": {"W105": "F111 1.84, F110 1.84, F109 1.84, F106 1.84, F107 1.84, F108 1.84", "F107": "W105 1.84"}, "bader_charges_e": {"W105": 3.51, "F107": -0.58}, "homo_lumo_gap_eV": {"r²SCAN+rVV10": 5.94}}, {"state": "the path's start", "is": "a minimum", "energy_eV": -3.66, "lengths_Å": {"W105–F107": 2.03, "W105–N100": 2.05, "F107–Ti90": 2.07}, "bonded_neighbours_Å": {"Ti90": "F107 2.07, N98 2.09, N99 2.13, N100 2.14, N77 2.15, N103 2.18", "N100": "Ti65 2.05, Ti90 2.14, Ti91 2.15, Ti88 2.23, Ti87 2.24, W105 2.05", "W105": "F106 1.89, F108 1.90, F109 2.02, F107 2.03, F110 2.07, F111 2.08, N100 2.05", "F107": "W105 2.03, Ti90 2.07"}, "bader_charges_e": {"Ti90": 1.86, "N100": -1.78, "W105": 2.73, "F107": -0.7, "sum over the atoms from the gas": -1.38}, "work_function_eV": 4.83, "dipole_e_Å": -1.48, "other_bonds_since_the_reactants": "Ti87–F110, Ti88–F111 and Ti91–F109 formed"}, {"state": "the saddle", "is": "a saddle", "energy_eV": -3.12, "lengths_Å": {"W105–F107": 2.82, "W105–N100": 2.11, "F107–Ti90": 1.95}, "imaginary_wavenumber_per_cm": 134, "bonded_neighbours_Å": {"Ti90": "F107 1.95, N99 2.13, N98 2.14, N100 2.16, N103 2.21, N77 2.32", "N100": "Ti65 2.08, Ti91 2.15, Ti90 2.16, Ti87 2.22, Ti88 2.23, W105 2.11", "W105": "F108 1.88, F106 1.89, F109 1.98, F110 2.01, F111 2.06, N100 2.11", "F107": "Ti90 1.95"}, "bader_charges_e": {"Ti90": 1.9, "N100": -1.76, "W105": 2.53, "F107": -0.73, "sum over the atoms from the gas": -1.61}, "work_function_eV": 4.73, "dipole_e_Å": -1.42, "other_bonds_since_the_reactants": "Ti87–F110, Ti88–F111 and Ti91–F109 formed"}, {"state": "the path's end", "is": "a minimum", "energy_eV": -4.99, "lengths_Å": {"W105–F107": 4.78, "W105–N100": 2.01, "F107–Ti90": 3.58}, "bonded_neighbours_Å": {"Ti90": "N98 2.06, N77 2.11, N99 2.12, N103 2.14, N100 2.18, F108 2.06", "N100": "Ti65 1.99, Ti88 2.17, Ti90 2.18, Ti87 2.18, Ti91 2.18, W105 2.01", "W105": "F106 1.88, F108 2.03, F109 2.03, F110 2.03, F111 2.03, N100 2.01", "F107": "Ti85 1.79"}, "bader_charges_e": {"Ti90": 1.93, "N100": -1.85, "W105": 2.48, "F107": -0.65, "sum over the atoms from the gas": -1.73}, "moments_muB": {"cell": 0.98, "Ti90": -0.04, "N100": 0.0, "W105": 1.09, "F107": 0.0}, "work_function_eV": 4.84, "dipole_e_Å": -1.49, "other_bonds_since_the_reactants": "Ti85–F107, Ti87–F110, Ti88–F111, Ti90–F108 and Ti91–F109 formed"}]}, "structures": {"about": "Positions in Å of the reacting groups and the atoms that hold them, with the vacuum along +z. The slab is periodic in its plane, so two bonded atoms may be printed a cell apart. The minima and saddles are r²SCAN+rVV10's.", "the path's start": "Ti65 5.41 5.36 10.38; N77 5.79 3.31 10.27; Ti85 4.13 0.80 12.22; Ti87 3.22 4.96 12.36; Ti88 4.96 7.55 12.37; Ti90 5.78 3.25 12.41; Ti91 7.52 5.82 12.38; N98 6.22 1.21 12.36; N99 3.69 2.87 12.28; N100 5.43 5.36 12.43; N103 7.91 3.71 12.33; W105 5.70 5.13 14.45; F106 5.29 5.33 16.29; F107 5.23 3.16 14.40; F108 7.20 4.14 15.09; F109 7.34 6.31 14.37; F110 3.64 5.02 14.34; F111 5.04 7.10 14.35", "the saddle": "Ti65 5.40 5.36 10.34; N77 5.79 3.32 10.30; Ti85 4.16 0.82 12.27; Ti87 3.23 4.95 12.33; Ti88 4.95 7.55 12.35; Ti90 5.74 3.24 12.62; Ti91 7.51 5.78 12.34; N98 6.26 1.19 12.28; N99 3.67 2.91 12.23; N100 5.41 5.37 12.42; N103 7.89 3.70 12.34; W105 5.60 5.13 14.51; F106 5.08 5.11 16.32; F107 5.08 2.37 14.23; F108 6.87 3.88 15.10; F109 7.30 6.14 14.38; F110 3.61 4.90 14.36; F111 5.01 7.09 14.34", "the path's end": "Ti65 5.38 5.39 10.39; N77 5.80 3.31 10.26; Ti85 4.13 0.81 12.57; Ti87 3.24 4.98 12.37; Ti88 4.97 7.50 12.37; Ti90 5.80 3.24 12.36; Ti91 7.53 5.81 12.36; N98 6.23 1.23 12.34; N99 3.71 2.89 12.32; N100 5.39 5.38 12.38; N103 7.89 3.71 12.34; W105 5.38 5.41 14.39; F106 5.38 5.40 16.27; F107 4.11 0.80 14.36; F108 5.80 3.43 14.42; F109 7.37 5.79 14.42; F110 3.39 5.00 14.43; F111 4.97 7.40 14.43"}, "notes_on_the_results": {"doubts": ["A lower electronic state turned up at the path's end, and was relaxed there. The path itself was followed in a higher one.", "The program warned of the electronic state or energy of the path's start (density in vacuum).", "The program warned of the electronic state or energy of the saddle (density in vacuum).", "The program warned of the electronic state or energy of the path's end (density in vacuum)."]}, "run_times": ["search for the step's paths with the learned potential PET-MAD and D3(BJ) (111 atoms): 5,745 s on 16 vCPUs (AMD EPYC).", "first guesses at the step's saddles with the learned potential PET-MAD and D3(BJ) (111 atoms): 644 s on 16 vCPUs (AMD EPYC).", "searches for saddles and their ends with a learned potential, and not DFT, 3 runs (111 atoms): 43 to 416 s each on one shared H100.", "turning groups about their bonds, with no energies: 2 s on 4 vCPUs (AMD EPYC).", "relaxations with a learned potential, and not DFT, 2 runs (111 atoms): 28 to 38 s each on one shared H100.", "checks of the proposed structures with the learned potential PET-MAD and D3(BJ), 2 runs (111 atoms): 24 to 183 s each on 8 vCPUs (AMD EPYC).", "r²SCAN+rVV10 relaxation in our DFT code, with the learned potential PET-MAD choosing the steps, 8 runs (104 to 111 atoms): 185 to 1,452 s each on 16 vCPUs (AMD EPYC, Intel Xeon).", "r²SCAN+rVV10 single point in our DFT code, with a search for lower electronic states, 11 runs (104 to 111 atoms): 831 to 2,590 s each on 16 vCPUs (AMD EPYC, Intel Xeon).", "r²SCAN+rVV10 relaxation of a molecule in our DFT code, with the learned potential PET-MAD choosing the steps (7 atoms): 19 s on 8 vCPUs (AMD EPYC).", "r²SCAN+rVV10 single point of a molecule in our DFT code, with a search for lower electronic states, 2 runs (7 atoms): 31 to 48 s each on 8 vCPUs (AMD EPYC, Intel Xeon).", "r²SCAN+rVV10 search for saddles and their ends in our DFT code, with the learned potential PET-MAD choosing the steps (111 atoms): 9,003 s on 16 vCPUs (Intel Xeon).", "r²SCAN+rVV10 relaxation in our DFT code, with the learned potential PET-MAD choosing the steps, 5 runs (111 atoms): 634 to 2,405 s each on 32 vCPUs (AMD EPYC, Intel Xeon).", "r²SCAN+rVV10 single point in our DFT code, with a search for lower electronic states, 6 runs (104 to 111 atoms): 522 to 2,136 s each on 32 vCPUs (AMD EPYC 9755, Intel Xeon).", "search for the lowest product with the learned potential PET-MAD and D3(BJ) (111 atoms): 418 s on 16 vCPUs (AMD EPYC).", "rev-vdW-DF2 single point of a molecule in our DFT code, with a search for lower electronic states (7 atoms): 14 s on 8 vCPUs (AMD EPYC).", "RPBE single point of a molecule in our DFT code, with a search for lower electronic states (7 atoms): 11 s on 8 vCPUs (AMD EPYC).", "rev-vdW-DF2 single point in our DFT code, with a search for lower electronic states (104 atoms): 713 s on 16 vCPUs (AMD EPYC).", "RPBE single point in our DFT code, with a search for lower electronic states (104 atoms): 550 s on 16 vCPUs (AMD EPYC).", "rev-vdW-DF2 single points on 3 structures in our DFT code, with a search for lower electronic states (111 atoms): 2,015 s on 32 vCPUs (Intel Xeon).", "RPBE single points on 3 structures in our DFT code, with a search for lower electronic states (111 atoms): 2,465 s on 32 vCPUs (Intel Xeon).", "r²SCAN+rVV10 single points on 3 structures in our DFT code, with a search for lower electronic states (111 atoms): 4,879 s on 60 vCPUs (Intel Xeon).", "r²SCAN+rVV10 force constants by finite differences in our DFT code (111 atoms): 8,869 s on 32 vCPUs (AMD EPYC).", "r²SCAN+rVV10 force constants by finite differences in our DFT code (7 atoms): 131 s on 8 vCPUs (AMD EPYC).", "r²SCAN+rVV10 force constants by finite differences in our DFT code, 3 runs (104 to 111 atoms): 3,616 to 8,046 s each on 16 vCPUs (Intel Xeon)."]}